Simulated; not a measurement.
{"molecule": "PbF", "what": "The cross section and rate for the ionisation of lead monofluoride by electrons, with its polarisability, in the gas", "formula": "FPb", "about": "Each species is calculated as one molecule in vacuum, in its lowest form found. Molecules are chosen to fill series, and some have never been made.", "series": ["The ions of MF, in the gas", "The ions of PbX, in the gas", "The ions of PbFₙ, in the gas"], "method": {"structure": "The lowest form found of the neutral, a doublet, from starts that the learned potential OrbMol-v2 proposed. It was relaxed in ωB97X-D3(BJ), in PySCF.", "cross_section": "The binary-encounter-Bethe (BEB) model of Kim and Rudd (Phys. Rev. A 50, 3954), a formula with no fitted constant, on the binding and kinetic energies of Hartree–Fock orbitals from PySCF 2.15.1. Those are in def2-TZVP. The level with the largest share (94%) of the orbital that ωB97X-D3(BJ)'s ion lacks is moved to ωB97M-V's vertical ionisation energy, as is any that lies above that, and the others keep Hartree–Fock's energies, which are often too deep. The rates depend strongly on those levels, so they're rougher than the peak. It's the total over all the ions that a collision gives, but leaves out excitation followed by autoionisation. Orbitals of like energies are listed together. Atoms beyond Ne have that basis uncontracted, and SBKJC core potentials, after Huo and Kim (Chem. Phys. Lett. 319, 576). Ionisation from those cores is left out. Pb's 5d shell would add 13% to PbF2's peak.", "on_G₀W₀'s_levels": "The same sum, on ωB97X-D3(BJ)'s orbitals in that basis, with their binding energies from PySCF's G₀W₀ (density-fitted, by analytic continuation), and with no level moved. Each estimates a band of the photoelectron spectrum, without spin–orbit coupling, though beyond about 20 eV a real band often breaks up into satellites. Levels that DFT puts deeper than 40 eV only keep DFT's energies, and are marked so. A level's make-up is Löwdin's, in the free atoms' orbitals. Each spin has levels of its own, which only roughly stand for the ion's multiplets.", "dipole_and_polarisability": "ωB97M-V without its VV10 term, in PySCF, with all electrons in x2c-TZVPPall and diffuse functions. The polarisability is the electronic part alone, from the dipole in small static fields."}, "checks_against_measurements": ["On 13 measured peak cross sections of main-group molecules (etchants, CO2 and halides of Si, Ga, Ge and Sn), BEB on Hartree–Fock's levels is off by a mean of 1.54 Å² (20.6%), and it misses the limits that were set beforehand (20% in values, 50% in their differences, and 85% of those with the right sign). Its mean signed error is -9.8%, and its largest is 3.71 Å². Its differences between related molecules are 38% off, and 10 of the 11 that are clearly not zero have the right sign. On those 13, BEB on G₀W₀'s levels is off by 22.7%, and misses the limits too. On 7 more (alcohols, oxides of nitrogen and C2H2), which are too few to judge, the two are off by 12.5% and 20.6%, or 16.1% and 19.5% with a rough value for SiMe4.", "The rates, and the cross sections away from the peak, aren't checked.", "On 240 measured photoelectron bands up to 20 eV, of 50 small closed-shell molecules with no metal (matched in order), G₀W₀ is off by a mean of 0.24 eV (1.6%) and at most 1.0 eV, which passes the limit of 3% that was set beforehand. On 58 measured first bands of closed shells, many with heavy atoms, G₀W₀ is off by a mean of 0.15 eV (1.3%) and at most 0.5 eV, which passes the limit of 3% that was set beforehand. Radicals' aren't checked.", "On 16 measured polarisabilities (of hydrides, halides, three metallocenes and OsO4), ωB97M-V is off by a mean of 0.31 Å³ (3.6%), which passes the limit of 6% that was set beforehand, as do its trends. It had no case like this one, so this counts as unchecked."], "vertical_ionisation_energy_eV": {"ωB97M-V": 7.6, "PBE0-D3(BJ)": 7.63, "r²SCAN-D4": 7.65, "B2GP-PLYP-D3(BJ)": 7.56, "CCSD(T)": 7.57}, "Hartree–Fock_orbitals_[binding_eV,kinetic_eV,electrons]": [[7.1, 10.6, 1, "moved to the ionisation energy"], [12.5, 38.9, 1], [13.3, 51.0, 1], [14.8, 79.6, 3], [15.2, 80.5, 1], [17.1, 45.9, 1], [18.1, 33.6, 1], [39.5, 104.7, 2], [712.5, 1013.4, 2]], "BEB_cross_section_Å²": {"8 eV": 0.0898, "10 eV": 0.545, "12 eV": 0.926, "15 eV": 1.48, "20 eV": 2.51, "30 eV": 3.84, "50 eV": 4.73, "70 eV": 4.87, "100 eV": 4.67, "200 eV": 3.7, "500 eV": 2.2, "1000 eV": 1.34}, "its_peak": {"eV": 68, "Å²": 4.87}, "BEB_rate_coefficient_for_Maxwellian_electrons_m³_per_s": {"kT = 2 eV": {"value": 5.3e-16, "with_the_methods'_highest_and_lowest_ionisation_energies": [5.1e-16, 5.4e-16]}, "kT = 3 eV": {"value": 2.6e-15, "with_the_methods'_highest_and_lowest_ionisation_energies": [2.5e-15, 2.7e-15]}, "kT = 5 eV": {"value": 1.1e-14, "with_the_methods'_highest_and_lowest_ionisation_energies": [1.1e-14, 1.1e-14]}, "kT = 10 eV": {"value": 4.3e-14, "with_the_methods'_highest_and_lowest_ionisation_energies": [4.3e-14, 4.3e-14]}}, "on_G₀W₀'s_levels": {"G₀W₀_levels_[binding_eV,kinetic_eV,electrons,make-up]": [[7.0, 12.6, 1, "92% Pb 6p"], [12.0, 57.8, 1, "62% F 2p, 26% Pb 6s"], [12.3, 62.9, 1, "70% F 2p"], [12.7, 79.5, 3, "95% F 2p"], [13.0, 79.9, 1, "95% F 2p"], [16.1, 28.7, 1, "69% Pb 6s, 29% F 2p"], [16.7, 23.4, 1, "76% Pb 6s, 21% F 2p"], [33.6, 105.4, 2, "93% F 2s"], [671.2, 1012.9, 2, "100% F 1s", "DFT's"]], "BEB_cross_section_Å²": {"8 eV": 0.262, "10 eV": 0.765, "12 eV": 1.16, "15 eV": 1.93, "20 eV": 3.12, "30 eV": 4.57, "50 eV": 5.52, "70 eV": 5.63, "100 eV": 5.37, "200 eV": 4.23, "500 eV": 2.5, "1000 eV": 1.52}, "its_peak": {"eV": 65, "Å²": 5.64}, "BEB_rate_coefficient_for_Maxwellian_electrons_m³_per_s": {"kT = 2 eV": 7.8e-16, "kT = 3 eV": 3.5e-15, "kT = 5 eV": 1.4e-14, "kT = 10 eV": 5.3e-14}, "agreement": "Its first level, at 7.01 eV, is within 1% of ωB97M-V's vertical ionisation energy without its spin–orbit shift. Its peak is 16% above that on Hartree–Fock's levels, and its rate at kT = 3 eV is 36% above theirs."}, "in_ωB97M-V": {"dipole_moment_D": 3.62, "mean_polarisability_Å³": 7.22}, "atoms_in_ωB97X-D3(BJ)_Å": "Pb 0.000 0.000 0.000; F -0.143 -2.037 0.237", "run_times": ["ωB97X-D3(BJ) relaxations of a neutral species, with its vibrations, and its single points in four functionals and with spin–orbit coupling, and its ions at that structure, its Hartree–Fock orbitals and its dipole in small fields, in PySCF (2 atoms): 142 s on 4 vCPUs (AMD EPYC).", "ωB97X-D3(BJ) single points of a neutral and its cation, with the neutral's Hartree–Fock orbitals and G0W0 levels, in PySCF (2 atoms): 16 s on 4 vCPUs (AMD EPYC)."]}